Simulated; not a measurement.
{"formula": "LiGaO2", "space_group": "Pna2_1", "property": "relaxed structure and ground state", "method": {"name": "PBE+D3", "program": "dft", "in_general": "The crystal is relaxed with density functional theory in a plane-wave PAW code, using PBE+D3, with spin. That is PBE, a GGA functional, with the D3(BJ) correction for dispersion forces. DFT starts from a learned potential's guess (PET-MAD or PET-OMat) where that lies near the starting structure, and from the starting structure too where the guess goes far. A few collinear magnetic orders are tried wherever a moment survives, and the relaxation keeps the starting symmetry unless such an order lowers it. All this is at 0 K, for perfectly ordered crystals, without zero-point energy, spin–orbit coupling or a Hubbard U."}, "structure": {"cell": {"a": 5.413, "b": 6.357, "c": 5.027}, "sites": [["Li", "4a", 0.082, 0.1245, 0], ["Ga", "4a", 0.0835, 0.626, -0.0033], ["O", "4a", 0.0718, 0.6154, 0.6247], ["O", "4a", 0.0892, 0.135, 0.6084]], "relaxed_in": "PBE+D3", "starting_structure": "a measured one from the Crystallography Open Database", "before_relaxation": {"space_group": "Pna2_1", "cell": {"a": 5.395, "b": 6.367, "c": 5.005}, "sites": [["Li", "4a", 0.082, 0.128, 0], ["Ga", "4a", 0.0823, 0.6263, 0.01], ["O", "4a", 0.0682, 0.6117, 0.6405], ["O", "4a", 0.0931, 0.1376, 0.6163]]}}, "values": {"volume_Å3_per_atom": 10.81, "density_g_per_cm3": 4.17, "formation_energy_eV_per_atom": -2.085, "band_gap_eV": 3.3, "least_direct_gap_eV": 3.3, "magnetic_order": "none"}, "measured": ["Measured at an unlisted temperature: a = 5.395 Å, b = 6.367 Å and c = 5.005 Å (Inorganic Materials (USSR) 37, 281, 2001; COD 1526802). The relaxed volume is 0.6% larger. In the measured cell, the relaxed fractional coordinates put every atom within 0.06 Å of its measured place."], "notes_on_the_results": {"notes": ["Relaxed LiGaO₂: space group Pna2_1, 16 atoms in the primitive cell, 10.81 Å³ per atom, 4.17 g/cm³", "Neighbours: Li has 4 O (1 at 1.96, 2 at 1.97 and 1 at 1.98 Å) [LiO₄ tetrahedron, angles 107 to 115°]. Ga has 4 O (2 at 1.86 and 2 at 1.87 Å) [GaO₄ tetrahedron]. O1 has 2 Ga at 1.86 and 1.87 Å and 2 Li at 1.96 and 1.98 Å. O2 has 2 Ga at 1.86 and 1.87 Å and 2 Li at 1.97 Å. The shortest Li–Ga distance is 3.08 Å, Li–Li 3.10 Å and Ga–Ga 3.11 Å.", "Formation energy: −2.085 eV per atom, from bcc Li (space group Im-3m), α-Ga (space group Cmce) and O₂ molecules.", "Magnetism: no moments survive from a start with parallel spins.", "Band gap (PBE+D3): 3.30 eV, direct, at Γ."]}, "run_times": {"this_calculation": ["PBE+D3 single point, 2 runs (16 atoms): 12 s (54 k-points, spin-polarised) and 12 s (240 k-points) on 4 vCPUs (Intel Xeon).", "PBE+D3 relaxation (16 atoms, 54 k-points, 5 steps): 21 s on 4 vCPUs (Intel Xeon).", "PBE+D3 single point with band energies, 2 runs (16 atoms, 54 k-points): 6 s (bands at 4 k-points) and 32 s (bands at 93 k-points) on 4 vCPUs (Intel Xeon).", "s-dftd3, D3 dispersion energies at several volumes (16 atoms): 1 s on 4 vCPUs (AMD EPYC).", "Together these used 5.6 vCPU-minutes."]}}